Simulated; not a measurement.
{"formula": "C8H12N2O6", "space_group": "P2_1/c", "property": "orbital make-up of the electronic states", "method": {"name": "r²SCAN+rVV10, with Löwdin's projections of the states", "program": "our DFT code", "known_error": "In our tests on 61 crystals, our DFT code and VASP agreed within 0.05 eV on a centre and 1 point on a share nine times in ten, but another choice of orbitals often changes a share by 10 to 60% of itself, and typically moves a centre by 0.1 eV, or by 0.3 for an early metal's d and 0.7 for a metal's p."}, "notes": ["Our DFT code projects the states on free atoms' orbitals, made orthogonal by Löwdin's method, and our own script averages over energy, so counts and shares are approximate.", "A shell's centre is the mean energy of the middle 80% of its filled states, over all its element's atoms, and its marks are the means around their 10% and 90% points. Its count includes its share of the bonds, so a formally empty shell has one too.", "Energies are from the valence-band top, and states are counted down to −12 eV. A shell may have gaps between its marks, so its centre is a mean and needn't be a level. Weight in a distant band can pull a mark far out, and the centre too.", "The shares of the highest filled and the lowest empty state are means over any states that are degenerate with them. Those within 0.3 eV can differ, since a flatter band nearby can outweigh that state.", "The rest of the states lies in shells that aren't named, such as most elements' outer s, or in no orbital, as between the atoms.", "The remaining notes are on the crystal's structure and ground state.", "In a crystal of molecules, the gap in r²SCAN+rVV10 was typically 35 to 45% narrower than by G₀W₀ in our tests."], "caution": "Some of these results are doubtful; see the notes after them.", "structure": {"cell": {"a": 5.313, "b": 10.809, "c": 8.303, "beta": 98.2}, "sites": [["C", "4e", 0.0684, 0.0502, 0.1455], ["C", "4e", 0.1458, 0.5953, 0.4561], ["C", "4e", 0.1454, 0.1016, 0.3126], ["C", "4e", 0.3126, 0.6959, 0.4092], ["H", "4e", 0.2242, 0.7136, 0.9185], ["H", "4e", 0.2383, 0.1618, 0.7443], ["H", "4e", 0.2799, 0.0561, 0.5345], ["H", "4e", 0.345, 0.6859, 0.283], ["H", "4e", 0.4944, 0.6953, 0.4887], ["H", "4e", 0.4934, 0.082, 0.7672], ["O", "4e", 0.1183, 0.2113, 0.3445], ["O", "4e", 0.2402, 0.0188, 0.4179], ["O", "4e", 0.3193, 0.088, 0.7072], ["N", "4e", 0.2086, 0.5428, 0.6017]], "relaxed_in": "r²SCAN+rVV10", "starting_structure": "a measured one from the Crystallography Open Database"}, "values": {"filled_shells": {"C 2p": {"electrons_per_atom": 2.5, "centre_eV": -4.88, "lower_mark_eV": -9.1, "upper_mark_eV": -1.2}, "H 1s": {"electrons_per_atom": 0.5, "centre_eV": -5.61, "lower_mark_eV": -10.4, "upper_mark_eV": -2.7}, "O 2p": {"electrons_per_atom": 4.8, "centre_eV": -3.64, "lower_mark_eV": -7.9, "upper_mark_eV": -0.9}, "N 2p": {"electrons_per_atom": 3.4, "centre_eV": -3.63, "lower_mark_eV": -8.6, "upper_mark_eV": -0.6}}, "shares_within_0.3_eV_of_the_valence_band_top_percent": {"O 2p": 33, "C 2p": 32, "N 2p": 23, "H 1s": 4, "the rest": 8}, "shares_within_0.3_eV_of_the_conduction_band_bottom_percent": {"C 2p": 48, "N 2p": 31, "O 2p": 17, "the rest": 4}, "shares_of_the_highest_filled_state_percent": {"O 2p": 34, "C 2p": 30, "N 2p": 25, "H 1s": 3, "the rest": 8}, "shares_of_the_lowest_empty_state_percent": {"C 2p": 52, "N 2p": 25, "O 2p": 18, "the rest": 4}}, "ground_state": {"method": "r²SCAN+rVV10", "program": "our DFT code", "energy_above_hull_meV_per_atom": 162, "magnetic_order": "none"}, "notes_on_the_results": {"notes": ["What a shell has below the lowest energy that is counted, as in the 2s bands of N, O and F, is left out, so its count can be short. That limit may run through a band here, so the marks and centres of H 1s may depend on it.", "The remaining notes are on the crystal's structure and ground state.", "Its volume ends 7% smaller than in the measured structure from which it began. The calculation leaves out thermal and zero-point expansion."]}, "run_times": {"this_property": ["Our DFT code, r²SCAN+rVV10 single point with density of states (56 atoms, 45 k-points, 385-point k-mesh for the density of states): 80 s on 16 vCPUs (Intel Xeon)."]}}